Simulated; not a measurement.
{"step": "Si(CH3)2* → SiCH3* + CH3*", "face": "θ-CuAl₂(001)", "about": "Part of a network of reactions for the thermal atomic layer deposition of CuAl2 on itself. The slab was cut from the crystal at rev-vdW-DF2's lattice (a = 6.044, c = 4.870 Å), and is 7.1 Å thick, with its lowest 55% of atoms held and Al outermost. In rev-vdW-DF2 it had the lowest surface energy of 29 endings of 9 low-index faces that aren't polar, each in its smallest cell, at chemical potentials midway between those of the film's equilibria with its two neighbouring solids. In rev-vdW-DF2's tests of this slab with Cl, CO and an adatom, a finer k-mesh than the energies' moved an energy of adsorption by up to 0.07 eV (5.8%), a wider cell (where the site was the same) by 0.02 eV (1.8%), and more held layers by 0.10 eV (8.0%), where the percentages are of those energies' mean size. The film is taken to be this form of the crystal, though it may grow in another, or be amorphous.", "method": "Plane-wave PAW DFT in our DFT code. rev-vdW-DF2 made the structures and vibrations, from starts that learned potentials proposed, and r²SCAN+rVV10, optB88-vdW and RPBE are single points on those structures. optB88-vdW is close kin to rev-vdW-DF2, so their agreement shows little, and RPBE has no dispersion, so it binds large fragments too weakly. A star marks what is adsorbed. Each fragment is alone in its cell on a clean face, where a film that grows is crowded and rough. Energies are electronic, with no zero-point energy unless they say so. The slab is Al64Cu24, with its lowest 48 atoms held, in a cell of 1.46 nm² by 25 Å, with a dipole correction. Its k-mesh is 3×3 for structures and 3×3 for energies, which are extrapolated from a Gaussian smearing of 0.2 eV. Each energy had a search for lower electronic states. rev-vdW-DF2's also tested for a magnet, and the other methods have spin only where it found one. Wavenumbers are with the slab held still, so by the reduced mass the stretch of a bond to one of its atoms is too low, by up to about half where that atom is much the lighter. Reactants and products are each at their lowest found, and apart, from runs that aren't among those timed here. Atoms count as bonded within 1.22 times the sum of their covalent radii plus 0.1 Å, and hollows of different stacking aren't told apart.", "search": "The learned potential PET-MAD began 18 scans and 40 guesses with the bonds half made, and refined the lowest, which it also tried at 24 other places. Another learned potential climbed from 32 copies of the lowest tops. DFT tried 4 of the lowest paths, and a lower one may exist. Moves between sites and conformers are taken to be faster than the step. One calculator jumped between all these structures, which is the likely cause of any warning on its trajectory's energy.", "known_errors": ["Against 15 barriers of small molecules on Ru, Rh, Ir and NiAl, derived from measurements (three are those of functionals that match molecular beams, one of them RPBE), the mean absolute error was 0.41 eV (46% of the mean size) in rev-vdW-DF2, 0.50 (55%) in r²SCAN+rVV10, 0.35 (39%) in optB88-vdW and 0.16 (18%) in RPBE. On average rev-vdW-DF2 put the 7 from the gas 0.56 eV (77%) too low, the 5 splittings on the surface 0.29 eV (31%) too low and the 3 recombinations 0.28 eV (22%) too high. In rev-vdW-DF2, 29 differences between them of over 0.2 eV (0.87 on average) were 58% off, and 86% had the right sign. So rev-vdW-DF2 missed our pass mark (0.2 eV and 25%, with differences under 50% off and 85% right in sign). RPBE met it. Trends between faces are barely tested. No measured case had a halogen, a precursor or a large ligand, or was on Mo or a silicide.", "A random 162 steps were searched again on PET-MAD alone, about three times as hard and from another seed. In rev-vdW-DF2 its top was over 0.1 eV lower (about 14% of a typical barrier) in 24, and that much higher in 11. Only 10 of the lower ones were converged saddles that lead to the products, and those were at most 0.5 eV lower.", "As a test of the program alone, VASP made r²SCAN+rVV10 single points on the same structures for 1099 steps of smaller fragments without spin. Its barriers differed from our DFT code's by a mean 0.004 eV (0.6% of their mean size), and by at most 0.03."], "outcome": "The top is a saddle that was converged on DFT's forces, with a negative curvature along its mode. DFT relaxations from its two sides gave the structures before and after it. Those could stop at 0.05 eV/Å, so either may be a shelf and no true minimum.", "top_above_the_reactants_eV": {"rev-vdW-DF2": 0.96, "r²SCAN+rVV10": 1.01, "optB88-vdW": 1.0, "RPBE": 1.01, "range": "0.05 eV, 5% of their mean size (0.05 eV without RPBE)"}, "reaction_energy_eV": {"rev-vdW-DF2": 0.06, "r²SCAN+rVV10": 0.19, "optB88-vdW": 0.01, "RPBE": -0.07, "range": "0.26 eV, of values near zero (0.18 eV without RPBE)", "signs": "differ, but only by RPBE's"}, "rates": {"about": "By transition-state theory, at kT/h over the highest in free energy of the top and the two sides, with no tunnelling, diffusion or count of equivalent paths. Where two fragments meet, a constant is per site, and is to be multiplied by both coverages. The adsorbate's atoms vibrate harmonically on a rigid slab, with imaginary modes and those under 50 cm⁻¹ raised to that, which understates the entropy of what is loosely bound.", "°C": [200, 300, 400], "forward": {"rev-vdW-DF2_zero_point_change_to_the_top_eV": -0.05, "rev-vdW-DF2_prefactor_over_the_top_at_300_°C_per_s": "3.9e+12", "log10_rate_constant_per_s": {"rev-vdW-DF2": [2.9, 4.6, 5.8], "r²SCAN+rVV10": [2.3, 4.1, 5.4], "optB88-vdW": [2.4, 4.2, 5.5], "RPBE": [2.3, 4.1, 5.4], "range": [0.6, 0.5, 0.4], "range_without_RPBE": [0.6, 0.5, 0.4]}}, "backward": {"rev-vdW-DF2_zero_point_change_to_the_top_eV": -0.02, "rev-vdW-DF2_prefactor_over_the_top_at_300_°C_per_s": "1.4e+12", "log10_rate_constant_per_s": {"rev-vdW-DF2": [2.8, 4.4, 5.6], "r²SCAN+rVV10": [3.6, 5.1, 6.1], "optB88-vdW": [1.8, 3.6, 4.9], "RPBE": [0.8, 2.8, 4.2], "range": [2.8, 2.3, 1.9], "range_without_RPBE": [1.8, 1.5, 1.2]}}}, "in_rev-vdW-DF2": {"apart": {"Si(CH3)2*": "Si to 2 Al", "CH3*": "C to 1 Al", "SiCH3*": "Si to 3 Al"}, "along_the_path": {"before": {"eV_against_the_top_on_the_structures_mesh": -0.72, "parting_Si5–C6_Å": 1.9, "bonded": "Si to 2 Al"}, "top": {"eV_against_the_top_on_the_structures_mesh": 0.0, "parting_Si5–C6_Å": 2.5, "bonded": "Si to 3 Al; C to 1 Al"}, "after": {"eV_against_the_top_on_the_structures_mesh": -0.53, "parting_Si5–C6_Å": 4.02, "bonded": "Si to 3 Al and 1 Cu; C to 1 Al"}}, "at_the_top": {"bonds_to_the_slab_Å": {"Si5–Al(s)": [2.42, 2.43, 2.62], "C6–Al(s)": [2.12]}, "own_bonds_Å": {"C1–H2": 1.1, "C1–H3": 1.1, "C1–H4": 1.1, "C1–Si5": 1.9, "C6–H7": 1.11, "C6–H8": 1.1, "C6–H9": 1.1}, "bader_charge_e": -1.53, "bader_charges_e": {"C1": -0.7, "H2": 0.02, "H3": 0.03, "H4": 0.02, "Si5": -0.24, "C6": -0.7, "H7": 0.02, "H8": 0.01, "H9": 0.01}, "work_function_eV": {"clean": 4.06, "with_it": 3.81}, "largest_move_of_a_slab_atom_Å": 0.54, "wavenumbers_cm-1": "218i 77 94 101 109 162 181 238 277 367 503 648 655 732 743 1145 1212 1375 1384 1397 1399 2879 2934 2972 3014 3027 3031", "structure_Å": "C1 0.00 0.00 3.43; H2 0.09 0.78 4.20; H3 -1.05 -0.34 3.41; H4 0.64 -0.85 3.70; Si5 0.40 0.69 1.71; C6 2.68 1.36 2.47; H7 3.73 1.71 2.41; H8 2.72 0.39 3.00; H9 2.15 2.11 3.08; Al(s) -0.66 2.29 0.21; Al(s) 0.57 -0.85 -0.15; Al(s) 2.55 1.35 0.36"}}, "run_times": ["a search for a fragment's poses with the learned potential PET-MAD (97 atoms): 512 s on 16 vCPUs (AMD EPYC).", "a search for a step's saddles with the learned potential PET-MAD (97 atoms): 1,951 s on 16 vCPUs (AMD EPYC).", "rev-vdW-DF2 search for a saddle and its ends in our DFT code, with the learned potential PET-MAD choosing the steps, 2 runs (97 atoms): 1,229 to 1,969 s each on 16 vCPUs (AMD EPYC).", "rev-vdW-DF2 relaxation of a slab in our DFT code (88 atoms): 45 s on 16 vCPUs (AMD EPYC).", "rev-vdW-DF2 single point on a slab in our DFT code, with a search for lower electronic states, 3 runs (88 to 97 atoms): 29 to 268 s each on 16 vCPUs (AMD EPYC).", "r²SCAN+rVV10 single point on a slab in our DFT code, with a search for lower electronic states, 2 runs (88 to 97 atoms): 112 to 240 s each on 16 vCPUs (AMD EPYC).", "optB88-vdW single point on a slab in our DFT code, with a search for lower electronic states, 2 runs (88 to 97 atoms): 32 to 58 s each on 16 vCPUs (AMD EPYC).", "RPBE single point on a slab in our DFT code, with a search for lower electronic states, 2 runs (88 to 97 atoms): 34 to 61 s each on 16 vCPUs (AMD EPYC).", "searches for saddles and their ends with a learned potential, and not DFT (97 atoms): 25 s on one shared H100.", "rev-vdW-DF2 force constants of an adsorbate by finite differences in our DFT code, 2 runs (97 atoms): 1,074 to 1,620 s each on 16 vCPUs (AMD EPYC, Intel Xeon)."]}